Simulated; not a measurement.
{"formula": "Ba5Si2N6", "space_group": "C2/c", "property": "band gap", "method": {"name": "HSE06, without phonons or spin–orbit coupling, but for the values that name the coupling", "program": "dft", "known_error": "In our tests on 150 semiconductors to which it gave 1 to 4 eV, HSE06 missed the measured gap by 0.3 eV on average, and was up to about 1 eV too narrow in ionic ones."}, "notes": ["Coordinates of k are in the reciprocal axes of the conventional cell."], "caution": "The crystal's structure or ground state is in some doubt; see the notes after the results.", "structure": {"cell": {"a": 10.442, "b": 6.894, "c": 14.127, "beta": 100.12}, "sites": [["Ba", "4e", 0, 0.1039, 0.25], ["Ba", "8f", 0.057, 0.2348, 0.9929], ["Ba", "8f", 0.1556, 0.4372, 0.7114], ["Si", "8f", 0.226, 0.3561, 0.4268], ["N", "8f", 0.0711, 0.4342, 0.3755], ["N", "8f", 0.1549, 0.0708, 0.6408], ["N", "8f", 0.2244, 0.0926, 0.4475]], "relaxed_in": "r²SCAN", "starting_structure": "a calculated one from the Alexandria database"}, "values": {"band_gap_eV": 1.99, "gap_type": "direct", "valence_top_at": "Γ", "conduction_bottom_at": "Γ", "least_direct_gap_eV": 1.99, "band_gap_with_spin_orbit_eV": 1.99}, "ground_state": {"method": "r²SCAN", "program": "dft", "energy_above_hull_meV_per_atom": 7, "band_gap_eV": 1.34, "magnetic_order": "none"}, "notes_on_the_results": {"notes": ["The valence bands are as high at the zone-boundary point k = (1, 0, 0), to within 0.01 eV.", "Spin–orbit coupling doesn't change the gap in r²SCAN on this structure, and so is taken not to change HSE06's.", "The remaining notes are on the crystal's structure and ground state.", "Another structure of this formula, a measured one (COD 1005021) in space group P2_12_12_1, lies 6 meV per atom below the crystal."]}, "run_times": {"this_property": ["HSE06 single point with band energies (26 atoms, 36 k-points, bands at 3 k-points): 38 s on 32 vCPUs (Intel Xeon).", "r²SCAN+SOC single point with band energies (26 atoms, 24 k-points, with a search for the band edges over many further k-points): 37 s on 16 vCPUs (Intel Xeon).", "Together these used 30 vCPU-minutes.", "Of these, the runs added for a study of the band edges with spin–orbit coupling (methods run: r²SCAN+SOC) used 9.9 vCPU-minutes.", "A calculation may also rest on runs that weren't added for it."]}}